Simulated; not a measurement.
{"formula": "Hf2Ni2Al", "space_group": "Cmmm", "property": "optical response and colour of a metal", "method": {"name": "r²SCAN", "program": "dft", "known_error": "In our tests on 21 metals, its reflectance near 633 nm missed the measured one by 4 percentage points in the median, but by 19 to 28 in copper, TiN and AuAl₂, and in an earlier test by 38 in VN."}, "notes": ["The spectrum is that of independent particles, without local fields or spin–orbit coupling. The free electrons' damping isn't calculated, but taken as 0.1 eV. The transitions between bands are smeared by 0.1 eV, and their lifetimes, which would smooth peaks and dips, are left out.", "A reflectance is a flat surface's at normal incidence, and the colour is that of its mirror reflection in daylight. They and ε are means over polarisations. The film is free-standing and has that mean ε, and the sunlight is AM1.5G. The sphere is far smaller than the wavelength, and a value for a range is a mean over photon energy.", "The lowest plasmon is taken as the first energy at which ε₁ rises through zero with an ε₂ under 2, or under 5 if that zero is sharp. The strongest peak of energy loss can lie far higher. Over 8 eV ε₁ often grazes zero, so the plasmon can be many eV wide, and another zero could have counted. Its energy hasn't been tested against measurement."], "caution": "The crystal's structure or ground state is in some doubt; see the notes after the results.", "values": {"unscreened_plasma_energy_of_free_electrons_eV": 4.67, "least_unscreened_plasma_energy_over_polarisations_eV": 3.28, "polarisation_of_plasmon_and_onset": "along c", "lowest_plasmon_eV": 16.1, "interband_onset_eV": null, "reflectance_percent": {"450 nm": 50, "550 nm": 50, "633 nm": 54, "650 nm": 55}, "permittivity_at_633_nm": {"ε1": -0.23, "ε2": 16}, "interband_ε2": {"0.5 eV": 58, "0.75 eV": 43, "1 eV": 34, "1.25 eV": 31, "1.5 eV": 21, "2 eV": 16, "3 eV": 15, "5 eV": 8.9}, "plasmonic_quality_−ε1/ε2_at_633_nm": 0.01, "colour_CIELAB": {"L*": 76, "a*": 3, "b*": 1, "C*": 3}, "sunlight_absorbed_by_an_opaque_piece_percent": 41, "daylight_through_a_10_nm_film_percent": 27, "width_of_hyperbolic_range_eV": 0.0, "absorption_of_a_small_sphere_in_water_um2_per_um3": {"400 to 700 nm": 15, "700 to 1350 nm": 5.0}, "mean_interband_ε2_from_800_to_2500_nm": 36}, "structure": {"cell": {"a": 3.892, "b": 12.82, "c": 3.225}, "sites": [["Hf", "4i", 0, 0.1374, 0], ["Ni", "4j", 0, 0.3089, 0.5], ["Al", "2c", 0.5, 0, 0.5]], "relaxed_in": "r²SCAN", "starting_structure": "a calculated one from the Alexandria database"}, "ground_state": {"method": "r²SCAN", "program": "dft", "energy_above_hull_meV_per_atom": 76, "magnetic_order": "none"}, "notes_on_the_results": {"notes": ["The free electrons' plasma energy is 4.67 eV (4.6 along a, 3.3 along b and 5.8 along c). The plasmon is given for light polarised along c, where the crystal conducts best. That polarisation's ε₁ first rises through zero at 2.43 eV, but with an ε₂ of 12 that is too damped to count as a plasmon. The lowest zero that is sharp, or has little loss, is the plasmon at 16.10 eV.", "For light polarised along c, the ε₂ of the transitions between bands is already over 1 at 0.3 eV, the lowest energy that is looked at, so no onset is given. A clear window, in which it stays under 1 just above the plasmon, is looked for only where the plasmon lies under 5 eV.", "At 633 nm, by axis, ε is 0.41 + 20i along a, 6.8 + 17i along b and −7.9 + 11i along c. Depending on the polarisation, it reflects 53% along a, 47% along b and 62% along c, a contrast of 16 points by the unrounded values.", "The absorption of a small sphere of it in water has no strong, clear peak between 0.5 and 5 eV, but rises to 57 μm² per μm³ by 5 eV. The sphere's plasmon needs ε₁ near −3.5 and a small ε₂.", "From 0.69 eV to 3.00 eV, ε₁ is negative for one polarisation and positive for another, and that is the widest of several such stretches. But to count as hyperbolic it has to be larger in size than ε₂ in both, and no such range is 0.05 eV wide. Within that stretch it comes nearest at 1.00 eV, where ε is −19 + 42i along a, 16 + 25i along b and −31 + 40i along c.", "The remaining notes are on the crystal's structure and ground state.", "Another structure of this formula, one built by analogy with a form of Hf₂Ni₂In, in space group P4/mbm, lies 59 meV per atom below the crystal."]}, "run_times": {"this_property": ["r²SCAN single point with independent-particle optics (5 atoms, 792 k-points, 396-point k-mesh for the optics, 93 bands, k·p interpolation between the k-points): 83 s on 4 vCPUs (Intel Xeon)."]}}